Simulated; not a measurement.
{"formula": "NbMo3", "space_group": "P4/mmm", "property": "orbital make-up of the electronic states", "method": {"name": "r²SCAN, with Löwdin's projections of the states", "program": "our DFT code", "known_error": "In our tests on 61 crystals, our DFT code and VASP agreed within 0.05 eV on a centre and 1 point on a share nine times in ten, but another choice of orbitals often changes a share by 10 to 60% of itself, and typically moves a centre by 0.1 eV, or by 0.3 for an early metal's d and 0.7 for a metal's p."}, "notes": ["Our DFT code projects the states on free atoms' orbitals, made orthogonal by Löwdin's method, and our own script averages over energy, so counts and shares are approximate.", "A shell's centre is the mean energy of the middle 80% of its filled states, over all its element's atoms, and its marks are the means around their 10% and 90% points. Its count includes its share of the bonds, so a formally empty shell has one too.", "Energies are from the Fermi level, and states are counted down to −17 eV. A shell may have gaps between its marks, so its centre is a mean and needn't be a level. Weight in a distant band can pull a mark far out, and the centre too.", "Densities of states are of both spins, and are converged to about 5%, except beside narrow peaks and in dips. Those at the Fermi level are averaged over about 0.1 eV, so beside a steep edge they take in its tail.", "The rest of the states lies in shells that aren't named, such as most elements' outer s, or in no orbital, as between the atoms. Most metals' empty p shells aren't projected on, so their neighbours' counts and shares take in part of that weight."], "values": {"filled_shells": {"Nb 4d": {"electrons_per_atom": 4.2, "centre_eV": -2.49, "lower_mark_eV": -4.3, "upper_mark_eV": -0.9}, "Mo 4d": {"electrons_per_atom": 5.2, "centre_eV": -2.54, "lower_mark_eV": -4.3, "upper_mark_eV": -0.9}}, "states_at_the_fermi_level_per_eV_per_atom": 0.45, "mean_states_per_eV_per_atom_in_ranges_from_the_fermi_level": {"−1.5 to 0 eV": 1.0, "−0.3 to 0 eV": 0.45, "0 to 0.3 eV": 0.54, "0 to 1.5 eV": 0.72}, "shares_at_the_fermi_level_percent": {"Mo 4d": 68, "Nb 4d": 15, "the rest": 17}, "states_at_the_fermi_level_per_eV_per_atom_of_its_element": {"Nb 4d": 0.27, "Mo 4d": 0.41}}, "structure": {"cell": {"a": 4.503, "c": 3.184}, "sites": [["Nb", "1a", 0, 0, 0], ["Mo", "1c", 0.5, 0.5, 0], ["Mo", "2e", 0, 0.5, 0.5]], "relaxed_in": "r²SCAN", "starting_structure": "a calculated one from the Alexandria database"}, "ground_state": {"method": "r²SCAN", "program": "our DFT code", "energy_above_hull_meV_per_atom": 1, "magnetic_order": "none"}, "notes_on_the_results": {"notes": ["Within 1.5 eV of the Fermi level the density of states, per eV and atom and averaged over about 0.1 eV, is highest (1.76) at −1.40 eV. Within 1.5 eV of the Fermi level it is lowest (0.43) at −0.10 eV."]}, "run_times": {"this_property": ["Our DFT code, r²SCAN single point with density of states (4 atoms, 704 k-points, 4,725-point k-mesh for the density of states): 37 s on 4 vCPUs (Intel Xeon)."]}}